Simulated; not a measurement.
{"formula": "ScNbCo2Bi2", "space_group": "Pmn2_1", "property": "lattice thermal conductivity", "of": {"temperature_K": 300}, "method": {"name": "the phonons' Boltzmann equation with three-phonon, four-phonon and isotope scattering, and wave-like tunnelling between branches, on forces from r²SCAN", "program": "The DFT code, phono3py 4.13 and FourPhonon 1.3, with our own scripts for the force constants", "known_error": "In our test of r²SCAN near 300 K on 44 crystals that are bonded in three dimensions, it lay typically 13% above single crystals' measured values and 50% above polycrystals', and one in ten was off by a factor of 2."}, "notes": ["The conductivity is a mean over directions, for the perfect lattice as it is at 0 K, whether or not that survives to this temperature.", "The force constants were fitted to the forces in 118 randomly displaced supercells, with Born charges found by perturbation theory with r²SCAN.", "The strongest bonds set the cubic forces' share, which says little of a loosely held atom.", "The carriers' medians are weighted by the heat that each mode carries, and that of the free path needn't be the product of the other two. These medians follow whichever modes still carry the heat, so more scattering can raise them.", "Branches are counted from the lowest at each wavevector.", "The phonons' mesh has 819 wavevectors, and a listed mode's share of the heat is that of all its equivalent wavevectors together. The modes nearest Γ also stand for the longer waves that the mesh misses, so their shares, and those of the lowest frequencies, depend on the mesh.", "Tunnelling between branches is in the conductivity, and is left out of the shares of the heat and of the medians.", "The grains' walls are taken to scatter every phonon. The values by axis within one grain include tunnelling.", "The crystal is taken as perfectly ordered, and any mixing of its elements on one kind of site, as in a solid solution, would usually lower the conductivity, and greatly if their masses differ widely.", "An element's sites are numbered in the order in which the structure lists them.", "Wavevectors q are in the reciprocal axes of the conventional cell.", "The vibrations are calculated without spin–orbit coupling, which can shift them with such heavy atoms.", "The remaining notes are on the crystal's structure and ground state.", "r²SCAN puts the magnetic metals Cr, Fe and Co too low in energy beside many of their compounds, so one that has been made can seem unstable, most of all where that element is among its competing phases."], "caution": "The crystal's structure or ground state is in some doubt; see the notes after the results.", "structure": {"cell": {"a": 4.323, "b": 8.624, "c": 6.109}, "sites": [["Sc", "2a", 0, 0.1251, 0], ["Nb", "2a", 0, 0.6251, 0.0271], ["Co", "2a", 0, 0.3864, 0.2817], ["Co", "2a", 0, 0.8574, 0.2451], ["Bi", "2a", 0, 0.1213, 0.5], ["Bi", "2a", 0, 0.6283, 0.5297]], "relaxed_in": "r²SCAN", "starting_structure": "a calculated one from the Open Quantum Materials Database"}, "values": {"conductivity_W_per_m_K": 11, "conductivity_by_axis_W_per_m_K": {"a": 11, "b": 9.6, "c": 12}, "isotopically_pure_conductivity_W_per_m_K": 11, "conductivity_in_100_nm_grains_W_per_m_K": 6.3, "conductivity_by_axis_within_one_100_nm_grain_W_per_m_K": {"a": 6.3, "b": 5.5, "c": 7.2}, "frequency_below_which_heat_is_carried_in_100_nm_grains_cm-1": {"50%": 71, "90%": 111}, "percent_of_heat_by_the_lowest_three_branches_in_100_nm_grains": 55, "lattice_thermal_diffusivity_mm2_per_s": 5.4, "isochoric_heat_capacity_MJ_per_m3_K": 2.05, "heat_carriers": {"median_free_path_nm": 70, "median_speed_km_per_s": 2.3, "median_lifetime_ps": 28, "percent_of_heat_capacity_that_carries_half_the_heat": 1.9}, "frequency_below_which_heat_is_carried_cm-1": {"50%": 61, "90%": 102}, "percent_of_heat_by_frequency_cm-1": {"0 to 40": 27, "40 to 60": 22, "60 to 80": 25, "80 to 100": 15, "100 to 120": 6, "over 120": 4}, "percent_of_heat_by_branch": {"1": 23, "2": 22, "3": 24, "4": 6, "5": 4, "6": 4, "7 to 36": 17}, "modes_that_carry_the_most_heat": [{"branch": 3, "at": "q = (1/13, 1/7, 1/9)", "equivalent_wavevectors": 8, "frequency_cm-1": 46, "speed_km_per_s": 4.3, "lifetime_ps": 47, "percent_of_heat": 2.1}, {"branch": 3, "at": "q = (1/13, 0, 1/9)", "equivalent_wavevectors": 4, "frequency_cm-1": 38, "speed_km_per_s": 4.4, "lifetime_ps": 69, "percent_of_heat": 1.8}, {"branch": 3, "at": "q = (0, 1/7, 0)", "equivalent_wavevectors": 2, "frequency_cm-1": 25, "speed_km_per_s": 4.5, "lifetime_ps": 110, "percent_of_heat": 1.6}, {"branch": 3, "at": "q = (1/13, 0, 0)", "equivalent_wavevectors": 2, "frequency_cm-1": 27, "speed_km_per_s": 4.5, "lifetime_ps": 97, "percent_of_heat": 1.5}, {"branch": 3, "at": "q = (0, 1/7, 1/9)", "equivalent_wavevectors": 4, "frequency_cm-1": 37, "speed_km_per_s": 4.4, "lifetime_ps": 60, "percent_of_heat": 1.5}, {"branch": 3, "at": "q = (1/13, 1/7, 0)", "equivalent_wavevectors": 4, "frequency_cm-1": 40, "speed_km_per_s": 4.8, "lifetime_ps": 43, "percent_of_heat": 1.3}, {"branch": 3, "at": "q = (0, 0, 1/9)", "equivalent_wavevectors": 2, "frequency_cm-1": 30, "speed_km_per_s": 4.9, "lifetime_ps": 66, "percent_of_heat": 1.2}, {"branch": 1, "at": "q = (1/13, 1/7, 1/9)", "equivalent_wavevectors": 8, "frequency_cm-1": 25, "speed_km_per_s": 2.4, "lifetime_ps": 89, "percent_of_heat": 1.2}], "heat_capacity_weighted_anharmonic_linewidth_percent_of_frequency": 0.53, "cubic_forces_at_classical_thermal_displacements_percent_of_harmonic": 13, "four_phonon_percent_of_heat_carrying_phonons_scattering": 4, "tunnelling_percent_of_conductivity": 1}, "ground_state": {"method": "r²SCAN", "program": "dft", "energy_above_hull_meV_per_atom": 57, "magnetic_order": "none"}, "notes_on_the_results": {"notes": ["The conductivity would be 5% higher without four-phonon scattering, and 1% lower in the relaxation-time approximation.", "Our own correction for the longest sound waves, which phono3py's mesh samples poorly, gives 8% of the conductivity.", "By the fitted force constants, the lowest optical mode at Γ is 73 cm⁻¹, moving the atoms mostly along c, with 79% of its kinetic energy on Bi (68% on Bi1 and 11% on Bi2) and 13% on Sc; and the lowest mode of the waves that double the cell, at q = (0, 1/2, 0), is 44 cm⁻¹, moving the atoms mostly along c, with 64% of its kinetic energy on Bi (49% on Bi2 and 15% on Bi1), 18% on Nb and 16% on Co (12% on Co1). A mode can be low because its atoms are heavy, so these shares needn't show which atom is held most loosely.", "A separate calculation of its harmonic spectrum, by frozen waves, found no imaginary mode at its own wavevectors.", "The remaining notes are on the crystal's structure and ground state.", "Spin–orbit coupling narrows the gap in r²SCAN little, if at all. In our tests on such compounds of Pb, Bi or Po, that gap was typically 20 to 30% narrower than HSE06's, which may itself be too wide."]}, "run_times": {"this_property": ["Drawing of randomly displaced supercells: 1 s on 4 vCPUs (AMD EPYC).", "r²SCAN single point, 116 runs: from 14 s (36 atoms, 12 k-points) to 1.9 min (60 atoms, 24 k-points) on 16 vCPUs, summing to 58 min.", "r²SCAN single point, 6 runs: from 49 s to 69 s (both of those: 48 atoms, 6 k-points) on 4 vCPUs (Intel Xeon), summing to 5.5 min.", "r²SCAN DFPT permittivity and Born charges with their ground state (12 atoms, 108 k-points, further k-points of its own for the field's response): 76 s on 16 vCPUs (Intel Xeon).", "phono3py and FourPhonon, phonon Boltzmann transport with three-phonon scattering and randomly sampled four-phonon processes, after a fit of force constants to given forces (12 atoms, 819 three-phonon q-points): 3.8 min on 16 vCPUs (AMD EPYC).", "Together these used 17 vCPU-hours."]}}